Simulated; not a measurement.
{"formula": "MgV2O6", "space_group": "C2/m", "property": "electric field gradients and quadrupole couplings", "method": {"name": "r²SCAN+rVV10", "program": "dft", "known_error": "In our tests on 74 crystals, 83 quadrupole couplings of various elements lay typically 10% from the measured ones, and within 25% four times in five, though small ones can be far off."}, "notes": ["The gradients are for atoms at rest. Vzz is the tensor's principal value of largest size. A coupling is the size of eQVzz/h, for the isotope's tabulated quadrupole moment Q (Stone, IAEA, INDC(NDS)-0833, 2021). A site's number counts its element's sites in the structure's order.", "The remaining notes are on the crystal's structure and ground state.", "A crystal with this formula and space group has been made, but this one began from another, predicted structure, and needn't have the same arrangement of atoms.", "In our tests on thirteen oxides of pentavalent V, the gap in r²SCAN was from 13% narrower than the measured one to 30% wider, and more often wider."], "caution": "Some of these results are doubtful; see the notes after them.", "structure": {"cell": {"a": 10.234, "b": 3.146, "c": 6.967, "beta": 98.91}, "sites": [["Mg", "2a", 0, 0, 0], ["V", "4i", 0.3224, 0, 0.3064], ["O", "4i", 0.1845, 0, 0.1567], ["O", "4i", 0.1591, 0, 0.567], ["O", "4i", 0.444, 0, 0.1694]], "relaxed_in": "r²SCAN+rVV10", "starting_structure": "a calculated one from the Alexandria database"}, "values": {"sites": {"Mg": {"Vzz_1e21_V_per_m2": -0.72, "asymmetry": 0.98, "isotope": "25Mg", "quadrupole_coupling_size_MHz": 3.46, "highest_NQR_line_MHz": 0.918}, "V": {"Vzz_1e21_V_per_m2": 4.41, "asymmetry": 0.32, "Vzz_axis": "at 70° to its shortest bond (to O)", "isotope": "51V", "quadrupole_coupling_size_MHz": 5.55, "highest_NQR_line_MHz": 1.18}, "O1": {"Vzz_1e21_V_per_m2": -2.34, "asymmetry": 0.25, "isotope": "17O", "quadrupole_coupling_size_MHz": 1.45, "highest_NQR_line_MHz": 0.429}, "O2": {"Vzz_1e21_V_per_m2": -4.09, "asymmetry": 0.61, "isotope": "17O", "quadrupole_coupling_size_MHz": 2.53, "highest_NQR_line_MHz": 0.714}, "O3": {"Vzz_1e21_V_per_m2": -3.63, "asymmetry": 0.21, "isotope": "17O", "quadrupole_coupling_size_MHz": 2.25, "highest_NQR_line_MHz": 0.668}}}, "ground_state": {"method": "r²SCAN+rVV10", "program": "dft", "energy_above_hull_meV_per_atom": 24, "magnetic_order": "none"}, "notes_on_the_results": {"notes": ["By Löwdin's projections, V's d orbitals hold 3.25 electrons, and dxy + dx²−y² − (dxz + dyz)/2 − dz² is +0.07, with z along the axis of Vzz. These counts move charge from anions to cations, so they compare only between sites with like neighbours, and to about 0.03 electron. A positive imbalance makes Vzz more positive, but uneven p orbitals, which aren't counted, often outweigh it.", "Where the asymmetry is near 1, Vzz's sign and axis say little.", "The remaining notes are on the crystal's structure and ground state.", "The crystal lies 24 meV per atom above another structure of this formula, one from the Materials Project in space group Pbcn."]}, "run_times": {"this_property": ["r²SCAN+rVV10 single point with electric field gradients (9 atoms, 384 k-points): 21 s on 4 vCPUs (AMD EPYC).", "r²SCAN+rVV10 single point (9 atoms, 384 k-points): 24 s on 4 vCPUs (AMD EPYC).", "Together these used 3.0 vCPU-minutes."]}}